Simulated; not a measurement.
{"formula": "AsTe5", "space_group": "Cmmm", "property": "orbital make-up of the electronic states", "method": {"name": "r²SCAN+rVV10, with Löwdin's projections of the states", "program": "our DFT code", "known_error": "In our tests on 61 crystals, our DFT code and VASP agreed within 0.05 eV on a centre and 1 point on a share nine times in ten, but another choice of orbitals often changes a share by 10 to 60% of itself, and typically moves a centre by 0.1 eV, or by 0.3 for an early metal's d and 0.7 for a metal's p."}, "notes": ["Our DFT code projects the states on free atoms' orbitals, made orthogonal by Löwdin's method, and our own script averages over energy, so counts and shares are approximate.", "A shell's centre is the mean energy of the middle 80% of its filled states, over all its element's atoms, and its marks are the means around their 10% and 90% points. Its count includes its share of the bonds, so a formally empty shell has one too.", "Energies are from the Fermi level, and states are counted down to −17 eV. A shell may have gaps between its marks, so its centre is a mean and needn't be a level. Weight in a distant band can pull a mark far out, and the centre too.", "Densities of states are of both spins, and are converged to about 5%, except beside narrow peaks and in dips. Those at the Fermi level are averaged over about 0.1 eV, so beside a steep edge they take in its tail.", "The rest of the states lies in shells that aren't named, such as most elements' outer s, or in no orbital, as between the atoms.", "These states are calculated without spin–orbit coupling, which would split Te 5p."], "values": {"filled_shells": {"As 4s": {"electrons_per_atom": 1.9, "centre_eV": -10.62, "lower_mark_eV": -13.2, "upper_mark_eV": -3.8}, "As 4p": {"electrons_per_atom": 3.1, "centre_eV": -3.72, "lower_mark_eV": -8.5, "upper_mark_eV": -1.3}, "Te 5s": {"electrons_per_atom": 1.9, "centre_eV": -11.42, "lower_mark_eV": -13.4, "upper_mark_eV": -6.6}, "Te 5p": {"electrons_per_atom": 4.0, "centre_eV": -3.17, "lower_mark_eV": -6.9, "upper_mark_eV": -0.7}}, "states_at_the_fermi_level_per_eV_per_atom": 0.49, "mean_states_per_eV_per_atom_in_ranges_from_the_fermi_level": {"−1.5 to 0 eV": 0.6, "−0.3 to 0 eV": 0.67, "0 to 0.3 eV": 0.3, "0 to 1.5 eV": 0.44}, "shares_at_the_fermi_level_percent": {"Te 5p": 83, "As 4p": 8, "Te 5s": 5, "As 4s": 2, "the rest": 3}, "states_at_the_fermi_level_per_eV_per_atom_of_its_element": {"As 4s": 0.056, "As 4p": 0.22, "Te 5s": 0.029, "Te 5p": 0.49}}, "structure": {"cell": {"a": 4.155, "b": 14.37, "c": 6.055}, "sites": [["As", "2a", 0, 0, 0], ["Te", "2d", 0, 0, 0.5], ["Te", "4i", 0, 0.3564, 0], ["Te", "4j", 0, 0.3315, 0.5]], "relaxed_in": "r²SCAN+rVV10", "starting_structure": "a calculated one from the Alexandria database"}, "ground_state": {"method": "r²SCAN+rVV10", "program": "our DFT code", "energy_above_hull_meV_per_atom": 84, "magnetic_order": "none"}, "notes_on_the_results": {"notes": ["Within 1.5 eV of the Fermi level the density of states, per eV and atom and averaged over about 0.1 eV, is highest (0.68) at −0.20 eV. Within 1.5 eV of the Fermi level it is lowest (0.27) at +0.20 eV."]}, "run_times": {"this_property": ["Our DFT code, r²SCAN+rVV10 single point with density of states (6 atoms, 486 k-points, 3,179-point k-mesh for the density of states): 33 s on 16 vCPUs (AMD EPYC)."]}}